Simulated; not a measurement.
{"kind": "the pinning of a ferroelectric domain wall by a point defect", "material": "Hf₀.₅Zr₀.₅O₂ (ordered, in planes that alternate along c)", "phase": "the polar orthorhombic phase (Pca2₁), with its long axis a, its polar and spacer layers of oxygen stacked along b, and its polar axis c. Its non-polar parent is taken as the cubic fluorite", "condition": "on its own relaxed lattice", "wall": "180° wall on (100), with the tetragonal pattern kept and the polar layers in register", "domains": "B is A under the operation (−a,b,−c) about a cation's site of the cubic fluorite. The tetragonal pattern is the oxygen columns' alternating shift along a.", "route": "As the wall moves, each oxygen stays within its own tetrahedron of cations.", "defect": "a proton bound to O, with a charge of +1", "site": "at (0.25, 0.75, 0.25) of the non-polar parent's cell. The oxygen's site has 3 cation neighbours in A and 3 in B", "method": "Plane-wave PAW DFT at 0 K, with no applied field and no zero-point energy, in our DFT code, whose builds are named with the runs below. The main method is r²SCAN+rVV10, on whose forces the structures were relaxed. The periodic cell has 192 sites and two walls, and is 42 Å long. Its vectors are held at the clean cell's, midway through a step. The defect repeats every 7.1 Å along the wall, one to 51 Å², and every energy is for that area. A uniform background balances its charge, with no correction. Its images make a charged sheet, whose field can attract a wall that is more polarisable than a domain. One wall was put at 6 places, 2.6 Å apart. At each, the defect began on its own site, wherever the switching had carried that, and its diffusion wasn't searched. Deep in a domain the defect lies 10.5 Å or more from either wall. Each time DFT relaxed it, the learned potential PET-MAD then relaxed 11 shaken copies, and DFT tried the lowest other forms that it found, and those from the wall's other places, if any. PET-MAD also relaxed up to 12 starts each time with one nearby oxygen moved by about 1 Å. DFT tried up to three low forms from those, and any like forms from the other places, short of a hop, which lowered none of the structures. Switching carries the defect along, and a wall that leaves it behind wasn't calculated. A wall's stated distance leaves out any slide or lean of under a fifth of a step. At its lowest place, the host's moves and any empty site count from a clean cell whose wall lies only about there, which can shift them by 0.1 Å or more. A climbing elastic band joins each place to the next. It began on the clean wall's path, and on another too where PET-MAD found a lower one from other orders of the moving rows. The values in r²SCAN, PBEsol, LDA and HSE06 are single points on the main method's structures, stretched to each one's own lattice, which tend to agree better than separate relaxations would. Our DFT code's energies are on a shifted 2×2×1 k-mesh, at a cutoff of 540 eV (510 in HSE06). Its search for lower electronic states was on for each of those points, which were closed shells, without spin.", "numerical_checks": "For 55 cases in AlN, GaN and ZnO, a cell of 1.5 or 2 times the area, with longer columns, changed 54 bindings by 0.012 eV on average (7% of their mean size, and 0.15 eV at most, though some under 0.04 eV rose by half or more), and one by 0.22 eV, or 46% (GaN's N vacancy with a charge of +3, which took another form in the wider cell). But the barrier through the defect, less the clean wall's, fell in 46 of the 47 that have one, on average by about 100% of its mean size, and in nine enough to change its sign. For three defects in PbTiO₃, at 2.25 times the area, those two changes were 27% and 87%. For six at HfO₂'s Pbca wall, at twice the area, they were 7% and 104%, and for a charged vacancy the second changed sign. At another of HfO₂'s (010) walls three bindings fell by 8 to 38%, most for a charged vacancy that had held the wall partway through a step. So barriers, and such bindings, hold only for the cell that is named. Other walls of fluorites, and the niobates, hadn't been compared so. In 16 cases VASP's bindings on the same structures differed by 4% on average. Three times as many shaken copies changed none of 15 defects in AlN, HfO₂ and PbTiO₃ by over 1 meV, but shakes can miss a lower form altogether. Only fluorites can have had such starts, and the method says if they did. ", "series": ["The 180° wall on (100), with the tetragonal pattern kept and the polar layers in register, moving so that each oxygen stays within its own tetrahedron of cations, in Hf₀.₅Zr₀.₅O₂ (ordered, in planes that alternate along c), on its own relaxed lattice, with a defect at (0.25, 0.75, 0.25) of the non-polar parent's cell, in a supercell of 192 sites, changing the defect", "The 180° wall on (100), with the tetragonal pattern kept and the polar layers in register, moving so that each oxygen stays within its own tetrahedron of cations, with a proton bound to O, with a charge of +1, at (0.25, 0.75, 0.25) of the non-polar parent's cell, in a supercell of 192 sites, changing the crystal"], "lab_check": "No measured wall energy, barrier or binding energy was found for HfO₂ or ZrO₂, so these values are unchecked. Of the first twelve 180° walls calculated in Hf₀.₅Zr₀.₅O₂, the main method's lowest is the one that is locally Pbca, which is the one that has been imaged (PMC8814215). That is a weak test, since earlier calculations agree. A preprint's line scans find more La at two of HfO₂'s walls than in the domains (arXiv:2603.15041), and our mark, set beforehand, was that La paired with a vacancy binds by over 0.05 eV at more than half of the walls. It does so at four of the six that were calculated, one of them by only 0.07 eV, and the other two give no binding, since the vacancy hops. That too is weak, as it tests only a sign, and our rule for telling a hop was settled after those runs.", "doubts": ["A free wall's step shifts one domain by 0.6 Å against the other. The fixed cell hinders that, which favours places midway through a step.", "Some of these results are doubtful; see the notes after them."], "frame": "The wall lies in the xy plane, with the domain A above it and B below, and a step moves it upwards, so that B grows. From the non-polar parent, A's cations are shifted against its anions towards +x, and B's towards −x, and at a 90° wall both towards +z as well. A row is a line of atoms along x.", "meanings": "The binding energy is how far the lowest of the wall's places lies below the defect deep in the domain that it prefers. It's about zero or negative for a defect that repels the wall. It's counted from the named site, and another may be far lower even in a domain.", "binding_energy_eV": {"r²SCAN+rVV10": 0.065, "r²SCAN": 0.071, "PBEsol": 0.062, "LDA": 0.074, "HSE06": 0.065}, "energy_deep_in_B_less_that_deep_in_A_eV": {"r²SCAN+rVV10": 0.022, "r²SCAN": 0.021, "PBEsol": 0.016, "LDA": 0.017, "HSE06": 0.013}, "clean_wall's_barrier_eV": {"r²SCAN+rVV10": 0.281, "r²SCAN": 0.292, "PBEsol": 0.294, "LDA": 0.293, "HSE06": 0.297}, "agreement": "The methods agree on the sign of the defect's binding energy to the wall, and span 16% of the largest value.", "as_the_wall_passes": {"states": ["defect deep in A", "wall 5.3 Å below the proton's anion", "top of band 1", "wall 2.6 Å below the proton's anion", "top of band 2", "wall 0.0 Å below the proton's anion", "top of band 3, after a hop", "wall 2.6 Å above the proton's anion", "top of band 4", "wall 5.2 Å above the proton's anion", "top of band 5", "wall 7.9 Å above the proton's anion", "defect deep in B"], "energies_eV": {"r²SCAN+rVV10": [0.0, -0.031, 0.234, -0.065, 0.243, -0.017, 0.603, -0.053, 0.31, -0.055, 0.233, -0.026, 0.022], "r²SCAN": [0.0, -0.033, 0.241, -0.071, 0.244, -0.004, 0.586, -0.066, 0.315, -0.051, 0.247, -0.026, 0.021], "PBEsol": [0.0, -0.023, 0.257, -0.054, 0.28, -0.028, 0.495, -0.062, 0.324, -0.053, 0.246, -0.026, 0.016], "LDA": [0.0, -0.021, 0.263, -0.047, 0.302, -0.074, 0.47, -0.059, 0.323, -0.061, 0.238, -0.028, 0.017], "HSE06": [0.0, -0.024, 0.253, -0.057, 0.266, 0.03, 0.597, -0.065, 0.325, -0.046, 0.252, -0.025, 0.013]}}, "in_r²SCAN+rVV10": {"clean_wall_energy_mJ_per_m2": 250, "single_domain": {"lattice_Å": {"a": 5.251, "b": 5.039, "c": 5.063}, "change_of_polarisation_as_the_wall_passes_by_Berry_phases_µC_per_cm2": 107.8}, "deep_in_A": {"a proton bound to O": {"distances_to_the_nearest_counter_ions_Å": [0.97, 1.98], "Bader_charge": 0.57}, "furthest_move_of_a_host_atom": "Hf, by 0.15 Å"}, "deep_in_B": {"a proton bound to O": {"distances_to_the_nearest_counter_ions_Å": [0.97, 1.95], "Bader_charge": 0.57}, "furthest_move_of_a_host_atom": "Zr, by 0.16 Å"}, "at_the_lowest_of_the_wall's_places": {"a proton bound to O": {"distances_to_the_nearest_counter_ions_Å": [0.97, 1.99], "Bader_charge": 0.57}, "furthest_move_of_a_host_atom": "O, by 0.16 Å"}}, "from_the_last_filled_level_to_the_first_empty_one_on_the_k-mesh_deep_in_A_deep_in_B_and_at_the_lowest_place_eV": {"about": "The charged sheet bends the bands across this cell, which can narrow these by 1 eV or more, and in a squat cell its images can widen them. So they're neither the crystal's gap nor a lone defect's level.", "r²SCAN+rVV10": [4.0, 4.03, 4.07], "HSE06": [5.05, 5.08, 5.13], "with_the_walls_and_no_defect": {"r²SCAN+rVV10": 4.38, "HSE06": 5.51}}, "structure_in_r²SCAN+rVV10": {"about": "The atoms within 3.9 Å of the defect at the lowest of the wall's places, in Å from it.", "atoms": ["H 0.000 0.000 0.000", "O 0.360 0.563 -0.709", "O 0.974 -1.333 1.112", "O 0.421 1.318 1.827", "Zr 2.353 -0.419 -0.222", "O -1.520 -1.345 1.330", "Hf -0.279 2.420 0.175", "O 0.961 -1.750 -1.511", "O -2.077 1.332 0.639", "O -1.553 -1.770 -1.278", "Hf -0.384 -0.512 -2.629", "Hf -0.283 -2.773 0.092", "Hf -0.276 -0.367 2.771", "Zr -2.806 -0.361 -0.236", "O -1.997 0.627 -1.934", "O 2.963 1.320 0.637", "O 0.817 0.859 -3.436", "O 0.949 3.200 -1.458", "O 3.061 0.629 -1.905", "O -1.542 3.250 -1.267"]}, "notes_on_the_results": {"doubts": ["In 1 of the 13 states, which are marked below, the proton is hopping between two oxygens. Their energies include that hop, so no binding, barrier or difference between the domains is given that would rest on them.", "The clean barrier in this cell is 11% below that of the same wall in its narrowest cell, for equal areas.", "Band 3 has more humps than its images resolve, so a lower form or path may have been missed."]}, "run_times": ["r²SCAN+rVV10 relaxation of the unit cell in our DFT code, with starts or steps proposed by the learned potential PET-MAD, and its Berry phases (12 atoms): 55 s on 8 vCPUs (AMD EPYC).", "r²SCAN+rVV10 relaxations and elastic bands of a clean wall in our DFT code, with starts or steps proposed by the learned potential PET-MAD and a rough term for long-range fields (96 atoms): 2,003 s on 16 vCPUs (AMD EPYC).", "r²SCAN+rVV10 single points in our DFT code, with a search for lower electronic states, 3 runs (96 to 193 atoms): 882 to 2,378 s each on 16 vCPUs (AMD EPYC, Intel Xeon).", "r²SCAN+rVV10 relaxations and elastic bands of the clean wall in the defect's cell, in our DFT code, with starts or steps proposed by the learned potential PET-MAD (192 atoms): 2,505 s on 32 vCPUs (AMD EPYC).", "r²SCAN+rVV10 relaxations of the defect with the wall at one place, in our DFT code, with starts or steps proposed by the learned potential PET-MAD, 8 runs (193 atoms): 348 to 917 s each on 16 vCPUs (AMD EPYC, Intel Xeon).", "r²SCAN+rVV10 relaxations in our DFT code, where the defect's forms at the wall's places differed, from each other's: 8 s on 16 vCPUs (AMD EPYC).", "a search by the learned potential PET-MAD for forms of the defect with one anion moved far, and r²SCAN+rVV10 relaxations in our DFT code of any low ones, 8 runs: 156 to 241 s each on 16 vCPUs (AMD EPYC, Intel Xeon).", "r²SCAN+rVV10 elastic bands of one step of the wall, in our DFT code, with starts or steps proposed by the learned potential PET-MAD, 5 runs (193 atoms): 1,684 to 4,844 s each on 16 vCPUs (AMD EPYC, Intel Xeon).", "r²SCAN relaxation of the unit cell in our DFT code, with starts or steps proposed by the learned potential PET-MAD, and its Berry phases (12 atoms): 61 s on 8 vCPUs (AMD EPYC).", "r²SCAN single points in our DFT code, with a search for lower electronic states, 2 runs (192 to 193 atoms): 1,176 to 2,734 s each on 16 vCPUs (AMD EPYC, Intel Xeon).", "PBEsol relaxation of the unit cell in our DFT code, with starts or steps proposed by the learned potential PET-MAD, and its Berry phases (12 atoms): 62 s on 8 vCPUs (AMD EPYC).", "PBEsol single points in our DFT code, with a search for lower electronic states, 2 runs (192 to 193 atoms): 437 to 1,130 s each on 16 vCPUs (Intel Xeon).", "LDA relaxation of the unit cell in our DFT code, with starts or steps proposed by the learned potential PET-MAD, and its Berry phases (12 atoms): 55 s on 8 vCPUs (AMD EPYC).", "LDA single points in our DFT code, with a search for lower electronic states, 2 runs (192 to 193 atoms): 300 to 555 s each on 16 vCPUs (AMD EPYC).", "HSE06 relaxation of the unit cell in our DFT code, with starts or steps proposed by the learned potential PET-MAD (12 atoms): 60 s on 8 vCPUs (AMD EPYC).", "HSE06 single points in our DFT code, with a search for lower electronic states, 2 runs (192 to 193 atoms): 170 to 300 s each on one H100."]}